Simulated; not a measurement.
{"formula": "RbNdTa2O7", "space_group": "P4/mmm", "property": "Bader charges", "method": {"name": "r²SCAN, with Bader's analysis of the density", "program": "our DFT code", "known_error": "In our tests on ten compounds of lanthanides with 4f in the core, our DFT code's charge on the lanthanide was 0.03 to 0.08 e higher than VASP's, and no other element's differed by more."}, "notes": ["Sites are numbered by element in the order of the structure's list, and are given only where an element's atoms differ by 0.05 e or more.", "A Bader charge is not an oxidation state: in a salt it's usually smaller, and in an alloy it also counts how the atoms share the space.", "Our own script averages the atoms' charges, and gives any maximum of the density on a bond between two like atoms of a non-metal or metalloid to those atoms.", "The values leave out spin–orbit coupling.", "The remaining notes are on the crystal's structure and ground state.", "Nd is calculated as trivalent, with its 4f electrons held in the core, so their moment and levels are left out. Its PAW file is pslibrary's, regenerated with an added f projector that was set by agreement with VASP.", "The gap in r²SCAN is usually too narrow, but the 4f levels that are left out, above all Pr's and Tb's, can really lie inside a wide gap, and make the real one narrower still.", "The ground state's values with spin–orbit coupling are our DFT code's without it, plus the changes that VASP finds in r²SCAN, since our DFT code can't add it with our PAW files that hold 4f electrons in the core."], "structure": {"cell": {"a": 3.864, "c": 11.187}, "sites": [["Rb", "1a", 0, 0, 0], ["Nd", "1b", 0, 0, 0.5], ["Ta", "2h", 0.5, 0.5, 0.2985], ["O", "1d", 0.5, 0.5, 0.5], ["O", "2h", 0.5, 0.5, 0.1388], ["O", "4i", 0, 0.5, 0.3381]], "relaxed_in": "r²SCAN", "starting_structure": "a calculated one from the Open Quantum Materials Database"}, "values": {"mean_charges_e": {"Rb": 0.9, "Nd": 2.26, "Ta": 2.98, "O": -1.3}, "charges_of_unlike_sites_e": {"O1": -1.42, "O2": -1.18, "O3": -1.34}, "mean_basin_volumes_Å3": {"Rb": 27.8, "Nd": 15.8, "Ta": 9.4, "O": 14.9}}, "ground_state": {"method": "r²SCAN", "program": "our DFT code", "energy_above_hull_meV_per_atom": 42, "magnetic_order_without_4f_moments": "none"}, "run_times": {"this_property": ["Our DFT code, r²SCAN single point with Bader charges (11 atoms, 256 k-points): 13 s on 4 vCPUs (AMD EPYC)."]}}